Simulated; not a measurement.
{"formula": "RbMgPO4·6H2O", "space_group": "Pmn2_1", "property": "orbital make-up of the electronic states", "method": {"name": "r²SCAN+rVV10, with Löwdin's projections of the states", "program": "our DFT code", "known_error": "In our tests on 61 crystals, our DFT code and VASP agreed within 0.05 eV on a centre and 1 point on a share nine times in ten, but another choice of orbitals often changes a share by 10 to 60% of itself, and typically moves a centre by 0.1 eV, or by 0.3 for an early metal's d and 0.7 for a metal's p."}, "notes": ["Our DFT code projects the states on free atoms' orbitals, made orthogonal by Löwdin's method, and our own script averages over energy, so counts and shares are approximate.", "A shell's centre is the mean energy of the middle 80% of its filled states, over all its element's atoms, and its marks are the means around their 10% and 90% points. Its count includes its share of the bonds, so a formally empty shell has one too.", "What a shell has below the lowest energy that is counted, as in the 2s bands of N, O and F, is left out, so its count can be short.", "Energies are from the valence-band top, and states are counted down to −12 eV, or −17 for Rb 4p. A shell may have gaps between its marks, so its centre is a mean and needn't be a level. Weight in a distant band can pull a mark far out, and the centre too.", "The shares of the highest filled and the lowest empty state are means over any states that are degenerate with them. Those within 0.3 eV can differ, since a flatter band nearby can outweigh that state.", "These states are calculated without spin–orbit coupling, which would split Rb 4p.", "The remaining notes are on the crystal's structure and ground state.", "The gap in r²SCAN+rVV10 is typically 20 to 30% too narrow, by our tests."], "caution": "Some of these results are doubtful; see the notes after them.", "values": {"filled_shells": {"Rb 4p": {"electrons_per_atom": 6.0, "centre_eV": -8.59, "lower_mark_eV": -8.6, "upper_mark_eV": -8.5}, "H 1s": {"electrons_per_atom": 0.4, "centre_eV": -6.67, "lower_mark_eV": -7.7, "upper_mark_eV": -4.1}, "P 3p": {"electrons_per_atom": 1.1, "centre_eV": -4.25, "lower_mark_eV": -6.5, "upper_mark_eV": -2.6}, "O 2p": {"electrons_per_atom": 5.1, "centre_eV": -3.01, "lower_mark_eV": -7.1, "upper_mark_eV": -0.5}}, "shares_within_0.3_eV_of_the_valence_band_top_percent": {"O 2p": 98, "H 1s": 1, "the rest": 1}, "shares_within_0.3_eV_of_the_conduction_band_bottom_percent": {"H 1s": 19, "O 2p": 2, "the rest": 78}, "shares_of_the_highest_filled_state_percent": {"O 2p": 99, "the rest": 1}, "shares_of_the_lowest_empty_state_percent": {"H 1s": 18, "O 2p": 1, "the rest": 81}}, "structure": {"cell": {"a": 6.735, "b": 6.105, "c": 11.235}, "sites": [["Rb", "2a", 0, 0.1615, 0.0104], ["Mg", "2a", 0, 0.1063, 0.3579], ["H", "2a", 0, 0.6543, 0.3903], ["H", "2a", 0, 0.7641, 0.5201], ["H", "4b", 0.1188, 0.4864, 0.2376], ["H", "4b", 0.2032, 0.2897, 0.5456], ["H", "4b", 0.1762, 0.6922, 0.925], ["H", "4b", 0.1737, 0.9015, 0.7117], ["H", "4b", 0.2523, 0.8524, 0.2247], ["P", "2a", 0, 0.5194, 0.7218], ["O", "2a", 0, 0.421, 0.2774], ["O", "2a", 0, 0.5451, 0.8576], ["O", "2a", 0, 0.7483, 0.6616], ["O", "2a", 0, 0.7939, 0.4325], ["O", "4b", 0.1882, 0.3965, 0.6805], ["O", "4b", 0.2144, 0.0062, 0.2409], ["O", "4b", 0.2258, 0.2153, 0.4682]], "relaxed_in": "r²SCAN+rVV10", "starting_structure": "a measured one from the Crystallography Open Database"}, "ground_state": {"method": "r²SCAN+rVV10", "program": "our DFT code", "energy_above_hull_meV_per_atom": 0, "magnetic_order": "none"}, "notes_on_the_results": {"notes": ["The highest energy at which Rb 4p holds most of the states is −8.52 eV, and the next band begins 0.30 eV above that.", "The rest of the states lies in shells that aren't named, such as most elements' outer s, or in no orbital, as between the atoms. At the conduction-band bottom it is so large that the named shells are a poor description. Most metals' empty p shells aren't projected on, so their neighbours' counts and shares take in part of that weight."]}, "run_times": {"this_property": ["Our DFT code, r²SCAN+rVV10 single point with density of states (50 atoms, 48 k-points, 405-point k-mesh for the density of states): 85 s on 16 vCPUs (AMD EPYC)."]}}